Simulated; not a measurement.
{"film": "amorphous InGaZnO₄ (cooled at 270 K/ps)", "defect": "one added H", "method": "Plane-wave PAW DFT in VASP 6.6.1, with the potentials In_d, Ga_d_GW, Zn, O and H, at 450 eV, in a periodic amorphous cell of about 72 metal atoms, made self-consistent at the one k-point (¼, ¼, ¼). Each run begins with a rough one in PBEsol, which in a charged cell gives a BRMIX warning, as it starts from neutral atoms. Every run is a single point at a structure that r²SCAN relaxed in our DFT code, in a cell that a learned potential had quenched. A defect's structure is a minimum from a search about one site. It needn't be the lowest there, nor its charge the stable one. The cell has one defect for about 100 O, and a uniform background cancels any charge. Its O are matched to the perfect film's by the least movement, which also names any vacant site, and a distance from the defect is from the nearest of that site and its H. r²SCAN and LAK are meta-GGAs, and HSE06 is a screened hybrid. A quadrupole coupling, as NMR sees it, is C_Q = eQV_zz/h, where V_zz is the largest principal value in size of the electric field gradient at the nucleus, with the atoms at rest and no spin. η is that tensor's asymmetry, from 0 to 1, and near 1 the sign of C_Q means little. Q is 2.85783 for ²H, −25.58 for ¹⁷O, 772 for ¹¹⁵In, 107 for ⁷¹Ga and 122 for ⁶⁷Zn, in mb (Pyykkö, Mol. Phys. 116, 1328, 2018), the last good to 8%. The cores are frozen, so their polarisation is left out. The atoms described are any H, any hydroxyl's O, the nearest metal to any H on metal and, where electrons are trapped, the nearby metal or pair of metals whose spheres gain most s electrons in r²SCAN. Beside an H, those must also match the metals that hold the electrons in our DFT code. If that leaves no O or no metal, the most changed one is added, which is that within 4 Å whose 1s level the defect moves most, up or down. In, Ga and Zn count as bonded to O within 2.65, 2.35 and 2.5 Å, and to H within 2.45, 2.2 and 2.25, and H to O within 1.3.", "film's_making": "The film is modelled by 8 cubic, periodic and stoichiometric cells of 168 atoms, with no surface and no hydrogen of their own. A learned potential cooled each from a melt, at 270 K/ps from 1,900 to 700 K, at no pressure. r²SCAN relaxed the cells to zero pressure, though a cube keeps a shear stress of about 1 GPa, and aged them: it put a vacancy (neutral, and +2) or a proton at each O, or a hydride beside each metal atom, relaxed, undid that and relaxed again, and kept any form that was over 0.04 eV lower with no O–O or metal–metal bond. A wider search can still find lower ones. A sputtered or ALD film isn't made so, and its structure may differ.", "known_errors": "Against PySCF's r²SCAN with all electrons in 11 small molecules, the gradients at In, Ga and Zn were on average 10 to 12% too small with the usual potentials, and 2 to 4% with semicore ones, which free the next s and p shells. With either they were about 4% too small at O, and 3% too large at H. In four cells of amorphous InGaZnO₄, semicore potentials raised In's by 10%, Ga's by 9% and Zn's by 4%. No value here is corrected for that. In five defects' cells with the usual potentials, a cutoff of 600 eV or four k-points moved an element's in r²SCAN by under 1% on average. No larger cell was tried, and no second code has repeated a film.", "lab_check": "Against seven measured couplings of Zn, Ga and O in crystalline oxides and hydroxides, r²SCAN's median miss was 20%, which misses our bar of 15%, LAK's 20% and HSE06's 18%. r²SCAN's were 20 to 26% too small at three Ga, 43% at the one Zn, and up to 17% too large at three O. With semicore potentials, which we tried afterwards, its median miss was 18%. We found none at In or H, or in a film.", "series": "Quadrupole couplings: added H atoms in amorphous InGaZnO₄ (cooled at 270 K/ps)", "cell": {"name": "cell 1, site 88", "atoms_with_no_defect": "In24 Ga24 Zn24 O96", "side_Å": 13.06, "film's_density_g/cm³": 5.75}, "charge": "+1", "hydrogen_is": "a hydroxyl", "atoms_within_4_Å_of_the_defect_or_described_below,_by_their_numbers_in_this_cell,_xyz_in_Å": "H 168: 0.00 0.00 0.00; O 88: 0.14 -0.25 0.94; O 165: -0.43 0.81 -1.54; Ga 41: -1.07 -1.57 1.51; Ga 24: -2.14 1.27 -0.81; In 1: 0.04 1.69 2.08; O 154: 1.33 2.37 0.59; O 116: -1.76 1.96 0.91; In 5: 1.44 1.96 -1.45; O 124: 2.73 0.51 -0.80; Ga 42: -0.03 -0.42 -2.88; In 6: 2.73 0.17 1.25; O 128: 1.44 -1.44 -2.48; O 81: -2.14 -2.45 0.36; O 75: -3.12 -0.24 -0.96; O 139: 2.56 -1.90 1.08; O 164: -2.44 -0.59 2.34; O 134: 1.88 0.87 3.01; O 89: -0.28 -2.36 2.89; In 23: 3.36 -1.26 -1.63", "nuclei": [{"nucleus": "²H of atom 168", "is": "a hydroxyl's H", "neighbours_(and_how_many_O_each_metal_has)": "nearest O at 0.983 and 1.79 Å; its O has Ga at 1.87 Å (4 O), In at 2.26 Å (6 O)", "C_Q_MHz": {"r²SCAN": 0.234, "LAK": 0.233, "HSE06": 0.235}, "η": {"r²SCAN": 0.07, "LAK": 0.07, "HSE06": 0.07}}, {"nucleus": "¹⁷O of atom 88", "is": "a hydroxyl's O", "neighbours_(and_how_many_O_each_metal_has)": "Ga at 1.87 Å (4 O), In at 2.26 Å (6 O); H at 0.983 Å", "from_the_defect_Å": 0.98, "in_the_perfect_film": "Ga at 1.81 Å (4 O), In at 2.07 Å (6 O), In at 2.26 Å (6 O)", "moved_from_there_Å": 0.38, "in_the_perfect_film_in_r²SCAN": {"C_Q_MHz": 5.21, "η": 0.84}, "C_Q_MHz": {"r²SCAN": 5.58, "LAK": 5.54, "HSE06": 5.67}, "η": {"r²SCAN": 0.85, "LAK": 0.94, "HSE06": 0.83}}, {"nucleus": "⁷¹Ga of atom 41", "is": "the most changed metal within 4 Å", "neighbours": "O at 1.77, 1.80, 1.87 and 1.88 Å; nearest metal In at 2.94 Å", "from_the_defect_Å": 2.42, "in_the_perfect_film": "O at 1.80, 1.81, 1.84 and 1.91 Å; nearest metal In at 3.00 Å", "moved_from_there_Å": 0.19, "in_the_perfect_film_in_r²SCAN": {"C_Q_MHz": 23.4, "η": 0.45}, "C_Q_MHz": {"r²SCAN": -19.7, "LAK": -19.8, "HSE06": -20.7}, "η": {"r²SCAN": 0.9, "LAK": 0.87, "HSE06": 0.86}}], "other_atoms_within_4_Å": {"columns": "the atom (and its neighbours), its distance from the defect in Å, C_Q in MHz in the perfect film in r²SCAN, the same here in r²SCAN, LAK and HSE06, and η here in r²SCAN", "rows": ["O 165 (InGa2) 1.79 6.42 4.84 4.55 5.03 0.53", "Ga 24 (4 O) 2.62 18.3 21.5 21.4 22.4 0.75", "In 1 (6 O) 2.68 -188 233 231 244 0.78", "O 154 (In2Ga, was In3Ga) 2.78 2.66 3.12 2.82 3.36 0.19", "O 116 (InGa2Zn) 2.78 2.63 2.63 2.45 2.80 0.50", "In 5 (5 O) 2.84 182 265 262 278 0.62", "O 124 (In3) 2.89 4.12 4.36 3.98 4.66 0.58", "Ga 42 (4 O) 2.91 30.3 29.6 29.6 30.7 0.28", "In 6 (4 O, was 6 O) 3.01 173 266 263 276 0.38", "O 128 (In2Ga) 3.20 -4.64 4.45 -4.15 4.69 0.98", "O 81 (In2Ga) 3.27 5.85 5.72 5.29 5.96 0.86", "O 75 (InGa2) 3.28 5.68 5.57 5.24 5.77 0.49", "O 139 (In2Ga) 3.37 2.71 3.02 2.71 3.22 0.66", "O 164 (InGa2Zn) 3.44 0.96 -1.05 0.93 -1.12 0.94", "O 134 (In2Ga, was In3Ga) 3.66 3.20 3.48 3.12 3.74 0.52", "O 89 (InGaZn) 3.74 5.10 5.59 5.09 5.84 0.35", "In 23 (5 O) 3.94 355 364 359 381 0.14"]}, "run_times": ["r²SCAN ground state, with core levels and field gradients, in VASP, 2 runs (168 to 169 atoms): 793 to 948 s each on 16 vCPUs (AMD EPYC, Intel Xeon).", "LAK ground state, with core levels and field gradients, in VASP (169 atoms): 817 s on 16 vCPUs (AMD EPYC).", "HSE06 ground state, with core levels and field gradients, in VASP (169 atoms): 4,323 s on 16 vCPUs (Intel Xeon)."]}